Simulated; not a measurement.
{"formula": "TaNbMn2", "space_group": "P4/mmm", "property": "surface energy and work function", "of": {"face": "(0 0 1)", "terminations": ["Mn, with Ta at 1.52 Å beneath it as cut", "Nb, with Mn at 1.53 Å beneath it as cut"]}, "method": {"name": "r²SCAN on a slab", "program": "dft", "known_error": "In our r²SCAN tests, work functions were 0.2 eV too low on average and up to 0.7 (37 faces of 16 crystals), and five elements' mean surface energies within 21% of measurement; compounds' are untested."}, "notes": ["The slab has no spin, so any moment that Mn would take up at the face is left out.", "The surface stress is rough: in our test on one face of a metal, it went from 0.8 to 1.9 N/m with the mesh and the thickness.", "The cut breaks 43.1 Nb–Mn (2.64 Å), 10.8 Mn–Mn (3.05 Å) and 10.8 Ta–Nb (3.05 Å) bonds per nm², for the two new faces together.", "The slab's two sides differ, so its energy and stress are their means, and any pair of numbers is in the order of the terminations.", "The slab is bare and stoichiometric. A learned potential (PET-OMat) chose its cut and starting positions, from which r²SCAN relaxed it, with its middle held. A reconstruction may have been missed, and no other thickness was tried.", "The values leave out spin–orbit coupling."], "structure": {"cell": {"a": 3.047, "c": 6.098}, "sites": [["Ta", "1a", 0, 0, 0], ["Nb", "1b", 0, 0, 0.5], ["Mn", "2h", 0.5, 0.5, 0.2495]], "relaxed_in": "r²SCAN", "starting_structure": "a calculated one from the Alexandria database", "slab": {"atoms": 12, "thickness_A": 18.3, "surface_cell": {"a": 3.05, "b": 3.05, "gamma": 90.0}}}, "values": {"mean_surface_energy_J_per_m2": 3.64, "work_function_eV": [3.8, 4.34], "mean_tensile_surface_stress_averaged_over_directions_N_per_m": 2.8, "outer_atoms_move_out_from_slab_middle_A": [{"Mn": -0.22}, {"Nb": -0.07}]}, "ground_state": {"method": "r²SCAN", "program": "dft", "energy_above_hull_meV_per_atom": 25, "magnetic_order": "none"}, "run_times": {"this_property": ["The learned potential PET-OMat, first guess at the structure, which DFT may not use (4 atoms): 11 s on 4 vCPUs (AMD EPYC).", "The learned potential PET-OMat, screening and relaxations of candidate slabs, 3 runs (at most 112 atoms): from 29 s (1 face) to 1.8 min (14 faces) on 16 vCPUs (AMD EPYC), summing to 2.8 min.", "r²SCAN relaxation in a fixed cell, 4 runs (cell with vacuum): from 26 s (40 atoms, 36 k-points, 7 steps) to 1.7 min (20 atoms, 72 k-points, 6 steps) on 16 vCPUs, summing to 3.9 min.", "r²SCAN single point, 3 runs (cell with vacuum): from 23 s (20 atoms, 162 k-points) to 2.1 min (28 atoms, 126 k-points) on 16 vCPUs, summing to 3.5 min.", "r²SCAN single point, 5 runs: from 23 s (4 atoms, 3,564 k-points) to 78 s (12 atoms, 324 k-points, cell with vacuum) on 4 vCPUs (Intel Xeon), summing to 4.3 min.", "Together these used 3.0 vCPU-hours.", "These runs were for 4 cuts of its faces together."]}}